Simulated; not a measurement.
{"formula": "RbTe2F9", "space_group": "P-1", "property": "relaxed structure and formation energy", "method": {"name": "r²SCAN+rVV10", "program": "our DFT code", "known_error": "On layered crystals in our tests, it missed measured formation enthalpies by 0.08 eV per atom and volumes by 1.9% on average; but in 131 F-rich crystals, r²SCAN+rVV10, mostly without a U, made every volume smaller than the measured one, by 6% on average. Its competing phases and elements may have used any of our builds. Put on one zero, their energies agreed within 0.13 meV per atom in nine of ten, but about one magnetic run in fifty ended in another state."}, "notes": ["A learned potential took the relaxation's first steps, and DFT finished it. No distortion of lower symmetry was looked for, except any that an order of spins or orbitals brings, so the crystal may be unstable against one.", "The values with spin–orbit coupling rest on a further run, with no atom moved. All the others leave it out. In our tests on six compounds, our DFT code and VASP differed by 0.01 eV per atom on average in the coupling's effect on the formation energy.", "The hull is built from a list of measured and predicted phases of these elements, in the same method. Most of those were relaxed by a learned potential and then loosely by DFT, which in a few left the potential's cell as it was.", "A label such as Te1 counts that element's sites, in the structure's order.", "The formation energy is relative to bcc Rb, trigonal Te and F₂ molecules.", "Our list of phases has no other structure of this formula, so none was compared.", "The gap of a halide in r²SCAN+rVV10 is typically 25 to 35% too narrow, by our tests."], "values": {"formation_energy_eV_per_atom": -2.477, "energy_above_hull_meV_per_atom": 0, "cohesive_energy_eV_per_atom": 3.63, "band_gap_eV": 5.14, "gap_is_direct": false, "least_direct_gap_eV": 5.17, "density_g_per_cm3": 4.41, "volume_Å3_per_atom": 16.04, "magnetic_order": "none", "formation_energy_with_spin_orbit_eV_per_atom": -2.466, "band_gap_with_spin_orbit_eV": 5.06, "least_direct_gap_with_spin_orbit_eV": 5.08, "dimensions_of_bonding": 2, "is_polar": false, "nearest_neighbours_Å": {"Te–F": 1.88, "Rb–F": 2.8}, "neighbours": {"Rb": "12 F at 2.80 to 3.46 Å [1 more F at 3.82 Å]", "Te1": "5 F at 1.89 to 2.01 Å", "Te2": "4 F (2 at 1.88, 1 at 1.97 and 1 at 1.98 Å)", "F1, F5 and F9": "1 Te at 1.88 to 2.01 Å and 1 Rb at 2.84 to 2.96 Å", "F2 and F3": "1 Te at 1.89 to 1.97 Å and 2 Rb at 2.80 to 3.08 Å", "F4 and F6": "1 Te at 1.98 to 2.00 Å", "F7": "1 Te at 1.97 Å and 3 Rb (1 at 2.82, 1 at 2.96 and 1 at 3.46 Å)", "F8": "1 Te at 1.88 Å and 2 Rb at 2.88 and 3.27 Å"}, "shortest_distances_of_other_pairs_Å": {"Rb–Te": 3.86}, "lowest_mixture_of_other_formulas": [{"formula": "RbTeF5", "space_group": "Pnma", "share_of_atoms": 0.583, "formation_energy_eV_per_atom": -2.615, "structure_is_from": "the Materials Project"}, {"formula": "TeF4", "space_group": "P2_12_12_1", "share_of_atoms": 0.417, "formation_energy_eV_per_atom": -2.272, "structure_is_from": "the Materials Project"}], "energy_above_that_mixture_meV_per_atom": -5}, "structure": {"cell": {"a": 4.624, "b": 9.25, "c": 9.511, "alpha": 106.62, "beta": 93.85, "gamma": 96.71}, "sites": [["Rb", "2i", 0.1322, 0.2717, 0.0344], ["Te", "2i", 0.1268, 0.4049, 0.6674], ["Te", "2i", 0.3681, 0.9584, 0.6904], ["F", "2i", 0.08, 0.4264, 0.3487], ["F", "2i", 0.1587, 0.6074, 0.2012], ["F", "2i", 0.127, 0.9551, 0.8526], ["F", "2i", 0.2095, 0.7315, 0.4684], ["F", "2i", 0.2205, 0.2251, 0.7325], ["F", "2i", 0.2728, 0.0488, 0.4127], ["F", "2i", 0.3273, 0.5409, 0.856], ["F", "2i", 0.3783, 0.904, 0.1529], ["F", "2i", 0.4984, 0.7925, 0.7401]], "relaxed_in": "r²SCAN+rVV10", "before_relaxation": {"source": "a guess, made by putting other elements into another crystal's structure, and relaxing or resizing it with learned potentials", "space_group": "P-1", "cell": {"a": 4.858, "b": 9.512, "c": 9.577, "alpha": 108.9, "beta": 95.5, "gamma": 95.9}, "sites": [["Rb", "2i", 0.1268, 0.2611, 0.0452], ["Te", "2i", 0.1288, 0.4005, 0.6724], ["Te", "2i", 0.3716, 0.9622, 0.6865], ["F", "2i", 0.0737, 0.4369, 0.3491], ["F", "2i", 0.1318, 0.5997, 0.1914], ["F", "2i", 0.1343, 0.9579, 0.8433], ["F", "2i", 0.1995, 0.7444, 0.4638], ["F", "2i", 0.2307, 0.2328, 0.745], ["F", "2i", 0.2888, 0.0529, 0.4145], ["F", "2i", 0.3393, 0.549, 0.8555], ["F", "2i", 0.3794, 0.9054, 0.147], ["F", "2i", 0.492, 0.7975, 0.7323]]}}, "notes_on_the_results": {"notes": ["The strongest bonds, judged by their lengths, form layers, and the shortest contact between those is Te–F at 2.51 Å.", "No moments survive from a start with parallel spins.", "The band gap is indirect, from the zone-boundary point k = (0.5, −0.5, 0.5) to the zone-boundary point k = (0.5, 0, −0.5). The least direct gap lies at the zone-boundary point k = (0.5, −0.5, 0.5). Here k is in the reciprocal axes of the conventional cell."]}, "run_times": {"relaxation_and_ground_state": ["The learned potential PET-MAD, first guess at the structure, which DFT may not use (24 atoms): 14 s on 4 vCPUs (AMD EPYC).", "Our DFT code, r²SCAN+rVV10 single point (24 atoms, 24 k-points, spin-polarised): 14 s on 16 vCPUs (Intel Xeon).", "Our DFT code, r²SCAN+rVV10 single point (24 atoms, 16 k-points): 33 s on 4 vCPUs (Intel Xeon).", "Our DFT code, r²SCAN+rVV10 relaxation, 2 runs (24 atoms): 27 s (112 k-points, 2 steps) and 28 s (24 k-points, 11 steps) on 16 vCPUs (Intel Xeon).", "Our DFT code, r²SCAN+rVV10 single point with band energies, 3 runs (24 atoms, 30 k-points): from 10 s (bands at 15 k-points) to 17 s (bands at 102 k-points) on 16 vCPUs (Intel Xeon), summing to 43 s.", "Our DFT code, r²SCAN+rVV10+SOC single point with band energies (24 atoms, 16 k-points, bands at 12 k-points): 31 s on 16 vCPUs (Intel Xeon).", "Together these used 41 vCPU-minutes."]}}